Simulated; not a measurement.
{"formula": "ScHfAl6", "space_group": "P4/mmm", "property": "plasma frequency and Fermi velocity", "method": {"name": "r²SCAN", "program": "The DFT code and BoltzTraP2 26.3.1", "known_error": "In our tests on 28 metals, its plasma frequencies missed the measured ones by 13% in the median and were mostly too high, most of all in the magnets Fe and FeSn, at 1.7 and 2.6 times the measured."}, "notes": ["BoltzTraP2 interpolated the bands from 160 irreducible k-points. The sums over the Fermi surface are at 300 K, without spin–orbit coupling. The plasma frequency is Drude's, unscreened. All electrons are taken to have one mean free path λ, which isn't calculated. Correlations that make electrons heavier are left out."], "structure": {"cell": {"a": 4.071, "c": 8.151}, "sites": [["Sc", "1a", 0, 0, 0], ["Hf", "1b", 0, 0, 0.5], ["Al", "1c", 0.5, 0.5, 0], ["Al", "1d", 0.5, 0.5, 0.5], ["Al", "4i", 0, 0.5, 0.2501]], "relaxed_in": "r²SCAN", "starting_structure": "a calculated one from the Alexandria database"}, "values": {"plasma_frequency_eV": 5.66, "rms_fermi_velocity_1e5_m_per_s": 8.52, "resistivity_times_mean_free_path_1e-16_ohm_m2": 14.9, "lowest_plasma_frequency_eV": 5.6, "highest_plasma_frequency_eV": 5.77, "resistivity_times_mean_free_path_along_best_axis_1e-16_ohm_m2": 14.9, "resistivity_times_mean_free_path_along_worst_axis_1e-16_ohm_m2": 15.1}, "ground_state": {"method": "r²SCAN", "program": "dft", "energy_above_hull_meV_per_atom": 6, "magnetic_order": "none"}, "notes_on_the_results": {"notes": ["The plasma frequency is 5.60 eV in the ab plane and 5.77 along c, with a root mean square of 5.66. On their own k-mesh, these sums have 0.29 states per eV and atom at the Fermi level.", "The resistivity times λ is 14.9 × 10⁻¹⁶ Ω m² in the ab plane and 15.1 along c, with a harmonic mean of 14.9."]}, "run_times": {"this_property": ["r²SCAN single point with band energies, 2 runs (8 atoms, 384 k-points): 10 s (bands at 65 k-points) and 19 s (bands at 160 k-points) on 4 vCPUs (AMD EPYC).", "r²SCAN single point with band energies (8 atoms, 384 k-points, bands at 320 k-points): 10 s on 16 vCPUs (AMD EPYC).", "BoltzTraP2, band interpolation and Boltzmann transport, 2 runs (8 atoms, 6 bands): 11 s (65 irreducible k-points) and 14 s (160 irreducible k-points) on 4 vCPUs (AMD EPYC).", "Together these used 6.3 vCPU-minutes."]}}